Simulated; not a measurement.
{"title": "Diffusion of Nb through RhSi, by Rh vacancies", "series": ["Guests in RhSi, on the Rh site", "Nb in silicides, on a metal's site"], "method": "Plane-wave PAW DFT in our DFT code, in a neutral periodic cell of the ideal crystal, of fixed size, at 0 K, with no zero-point energy or spin–orbit coupling. The learned potential PET-OMat-S 1.0 proposed starting structures, and gives none of the values. r²SCAN relaxed them with quicker settings: a 2×2×2 k-mesh, a smearing of 0.2 eV, coarser grids, larger cores for a host's late metals, and plane waves that fade out around 390 eV. r²SCAN's energies are single points at those structures, on a 6×6×5 mesh (interpolated from a coarser one) with that cutoff at 450 eV and a search for lower electronic and magnetic states, and are extrapolated from a smearing of 0.1 eV to none. PBEsol, RPBE and optB86b-vdW gave single points on the coarse mesh, with spin only where r²SCAN has moments and with those structures stretched to each one's own lattice, and take r²SCAN's correction for the mesh.", "search": "The potential found 16 forms and tried 84 paths between them. r²SCAN then made 18 relaxations, screened the saddles that could matter by single points, and made 13 climbing-image elastic bands, from bent starts. No saddle's vibrations were calculated. The search allows one vacancy, within 5.2 Å of the guest, and at most one host atom on a wrong site, so it leaves out clusters of vacancies. This is diffusion through the perfect lattice, while in a real film grain boundaries are often much faster.", "definitions": "The migration barrier is the highest saddle of the lowest path found on which the guest can travel without end, over the defect's lowest form. The pair has to travel as a whole, so the vacancy must also get round the guest, or leave it and come back. A binding energy is positive where the two attract. The activation energies are the highest saddle over the lone guest on its site, with and without the cost of making the vacancy, and hold at low temperature while few guests are paired. But where a vacancy costs less than the binding energy, most guests on these sites are paired in equilibrium, so the one with equilibrium vacancies counts from the pair, and equals the migration barrier. Clusters aren't allowed for. A guest that prefers another sort of site has to pay that difference too. A removed host atom goes to a reservoir at either of two limits. Each is where the host meets that pure element (face-centred cubic Rh; diamond-cubic Si) or, if that comes first, where the other element's vacancies cost nothing. Each method has its own limits, which are named as in r²SCAN. These are outer bounds, which ignore antisites, the host's other compounds and any that the guest would form. A relaxation volume is by how much the defect would swell the crystal at a fixed shape (which the bulk modulus also assumes), and directions are on the conventional cell's three axes.", "known_errors": "Against measurements, the main method's activation energies with equilibrium vacancies, taken at a pure element's chemical potential or midway between the two and not at these records' narrower limits, were 51% off on average (2.25 eV, and at worst 101% too high, for Mo in MoSi₂) for 10 cases in TiC, ZrC, NbC, NiAl, MoSi₂, TiSi₂, CoSi₂ and TiN, and 9 were too high. That misses our mark for the values. The other functionals erred alike. The cell's size and the search's limits explain a part. The rest, which wasn't tested, is probably that real samples are off stoichiometry, and diffuse by clusters of defects or along boundaries. So diffusion in a real film may be many decades faster. The barrier wasn't checked apart from the other terms. In tests, a final mesh 1.6 times as dense moved 9 barriers by 0.01 eV on average (0.4% of their size, and 0.03 eV at most), and 21 vacancies' formation energies by 0.03 eV on average (1.4% of their size, and 0.13 eV at most). Cells of twice the size moved 14 barriers by 0.09 eV on average (3.0% of their size, and 0.39 eV at most), and 12 vacancies' formation energies by 0.07 eV on average (2.3% of their size, and 0.29 eV at most). VASP in our DFT code's place moved 7 barriers by 0.01 eV on average (0.3% of their size, and 0.02 eV at most), and 4 vacancies' formation energies by 0.01 eV on average (0.3% of their size, and 0.02 eV at most). The search can miss a lower path or form. Of 53 routes that a test searched again, twice as hard and with other potentials, 4 ended with a saddle or a resting form over 0.1 eV lower, and 2 with one that much higher, by up to 23% of the barrier. Binding energies are less sure in proportion. The denser mesh moved 7 of them by 0.03 eV on average (9% of their size, and 0.06 eV at most), and the larger cells moved 10 by 0.04 eV (10%, and 0.14 eV at most).", "doubts": ["Some of these results are doubtful; see the notes after them."], "host": {"name": "RhSi", "structure": "MnP type", "space_group": "Pnma (62)", "r²SCAN lattice constants, Å": [5.545, 3.092, 6.376], "r²SCAN bulk modulus, GPa": 218, "supercell": "96 sites, at least 11.26 Å from their images", "formation energy, eV per atom": {"r²SCAN": -0.85, "PBEsol": -0.88, "RPBE": -0.79, "optB86b-vdW": -0.78}, "r²SCAN mean Bader charges, e": {"Rh": -0.81, "Si": 0.81}, "r²SCAN chemical potentials, in eV from the pure elements'": {"Rh-rich": {"Rh": 0.0, "Si": -1.69}, "Si-rich": {"Rh": -1.69, "Si": 0.0}}}, "values": {"migration barrier, eV": {"r²SCAN": 2.83, "PBEsol": 2.79, "RPBE": 2.51, "optB86b-vdW": 2.66}, "vacancy's formation energy, eV": {"against pure Rh": {"r²SCAN": 2.96, "PBEsol": 2.87, "RPBE": 2.72, "optB86b-vdW": 2.73}, "Rh-rich": {"r²SCAN": 2.96, "PBEsol": 2.87, "RPBE": 2.72, "optB86b-vdW": 2.73}, "Si-rich": {"r²SCAN": 1.27, "PBEsol": 1.1, "RPBE": 1.14, "optB86b-vdW": 1.16}}, "activation energy with equilibrium vacancies, eV": {"Rh-rich": {"r²SCAN": 5.47, "PBEsol": 5.3, "RPBE": 4.95, "optB86b-vdW": 5.1}, "Si-rich": {"r²SCAN": 3.78, "PBEsol": 3.53, "RPBE": 3.37, "optB86b-vdW": 3.53}}, "binding energy of the lowest pair, eV": {"r²SCAN": 0.32, "PBEsol": 0.35, "RPBE": 0.28, "optB86b-vdW": 0.3}, "activation energy at a fixed concentration of vacancies, eV": {"r²SCAN": 2.51, "PBEsol": 2.43, "RPBE": 2.23, "optB86b-vdW": 2.36}, "r²SCAN binding energy of a pair 4.51 Å apart, partly with the quicker settings, eV": 0.26, "the path's highest hop that moves the guest": {"in which": "the guest moves 3.26 Å", "its top over the lowest pair, eV": {"r²SCAN": 1.84, "PBEsol": 1.8, "RPBE": 1.67, "optB86b-vdW": 1.77}}, "directions": "That barrier is for travel along [0 1 0] or any equivalent. A vacancy that goes further than 5.2 Å from the guest wasn't tried, and might open more directions at that barrier.", "migration barrier in all three dimensions (an upper bound), eV": {"r²SCAN": 3.06, "PBEsol": 3.11, "RPBE": 2.73, "optB86b-vdW": 2.92}, "agreement": "r²SCAN, PBEsol, RPBE and optB86b-vdW put the migration barrier from 2.51 to 2.83 eV, a spread of 11% of r²SCAN's value."}, "rates": {"about": "Each is log₁₀ of a rate in s⁻¹, as ν exp(−E/kT) with that functional's energy. ν is 4.1 THz, the frequency in a sine-shaped well of the limiting hop's r²SCAN height, length and mass. That leaves out the entropy and the number of equivalent hops, which can add two or more decades, and an error of 0.1 eV is 0.75 decades at 400 °C.", "one pair's passages over the highest saddle": {"100 °C": {"r²SCAN": -25.5, "PBEsol": -25.0, "RPBE": -21.2, "optB86b-vdW": -23.3}, "400 °C": {"r²SCAN": -8.5, "PBEsol": -8.2, "RPBE": -6.2, "optB86b-vdW": -7.3}, "800 °C": {"r²SCAN": -0.7, "PBEsol": -0.5, "RPBE": 0.8, "optB86b-vdW": 0.1}}}, "the lowest form, in r²SCAN": {"form": "The guest is on a site of Rh, 0.1 Å from its centre. Empty site: Rh (4.1 Å from the guest).", "guest's nearest atoms' distances, Å": {"Si": [2.5, 2.53, 2.6, 2.61, 2.61, 2.61], "Rh": [2.68, 2.94, 2.98, 2.98, 3.05, 3.09]}, "guest's Bader charge, e": 1.12, "guest's Bader volume, Å³": 13.2, "guest's moment, μB": 0.0, "relaxation volume, Å³": 2.3, "atoms around the guest (x y z from it, Å)": "Si -1.19 1.53 1.58; Si -1.15 -1.59 1.60; Si 1.72 -1.68 -0.99; Si 1.74 1.67 -0.99; Si -1.95 -0.01 -1.73; Si 0.87 0.06 2.46; Rh 2.62 -0.01 0.55; Rh -2.88 0.00 0.58; Rh -0.12 1.52 -2.56; Rh -0.12 -1.51 -2.57; Rh -0.08 3.05 0.04; Rh -0.08 -3.09 0.00"}, "the highest saddle, in r²SCAN": {"on a hop in which": "an atom of Rh moves 2.81 Å", "guest's nearest atoms' distances, Å": {"Si": [2.51, 2.56, 2.57, 2.59, 2.59, 2.69], "Rh": [2.79, 2.85, 2.85, 3.02, 3.19, 3.21]}, "guest's Bader charge, e": 1.14, "guest's Bader volume, Å³": 13.4, "guest's moment, μB": 0.0, "relaxation volume, Å³": 5.8, "atoms around the guest (x y z from it, Å)": "Si -0.91 1.57 1.73; Si 1.86 1.45 -1.01; Si 0.94 -0.28 2.37; Si -1.91 -0.21 -1.73; Si -1.07 -1.70 1.64; Si 1.75 -1.82 -0.93; Rh 2.72 -0.22 0.60; Rh -0.05 1.30 -2.54; Rh -2.78 -0.20 0.60; Rh -0.07 -1.68 -2.51; Rh -0.02 -3.18 0.10; Rh 1.40 2.78 0.81"}, "path": {"about": "Energies here are r²SCAN's with the quicker settings, over form A, which is the lowest with the final ones. These hops can be repeated without end, and each round advances the guest by 3.09 Å along [0 1 0] on average.", "forms": {"A": {"energy, eV": 0.0, "form": "The guest is on a site of Rh, 0.1 Å from its centre. Empty site: Rh (4.1 Å from the guest)."}, "B": {"energy, eV": -0.03, "form": "The guest is on a site of Rh, 0.17 Å from its centre. Empty site: Rh (4.1 Å from the guest)."}, "C": {"energy, eV": 0.24, "form": "The guest is on a site of Rh, 0.28 Å from its centre. Empty site: Rh (2.6 Å from the guest)."}, "D": {"energy, eV": 0.66, "form": "The guest is on a site of Rh, 0.12 Å from its centre. Empty site: Rh (3.2 Å from the guest)."}}, "hops": [{"from": "B", "to": "C", "in which": "an atom of Rh moves 3.13 Å", "top, eV": 2.74}, {"from": "C", "to": "B", "in which": "an atom of Rh moves 3.13 Å", "top, eV": 2.74}, {"from": "B", "to": "D", "in which": "an atom of Rh moves 2.81 Å", "top, eV": 2.79}, {"from": "D", "to": "D", "in which": "the guest moves 3.26 Å", "top, eV": 1.81}, {"from": "D", "to": "B", "in which": "an atom of Rh moves 2.81 Å", "top, eV": 2.79}]}, "notes_on_the_results": {"doubts": ["In r²SCAN the guest and a vacancy on the Rh sites still attract by 0.26 eV when 4.51 Å apart. If that comes from the cell's size, that site's solution, binding and activation energies are off by up to as much.", "A host atom's hop limits the path, and atoms can take wrong sites well under its top. Cycles with two host atoms on wrong sites weren't tried, so the barrier is an upper bound."]}, "run_times": ["r²SCAN relaxation of the perfect supercell, in our DFT code (96 atoms): 36 s on 16 vCPUs (AMD EPYC).", "r²SCAN single points at the full cutoff, on the fine mesh with a search for lower electronic states, and on the coarse mesh, in our DFT code, 12 runs (95 to 96 atoms): 26 to 76 s each on one H100.", "single points in PBEsol, RPBE, optB86b-vdW, in our DFT code, 4 runs (95 to 96 atoms): 8 to 63 s each on one H100.", "relaxations of a reference crystal or molecule in each functional, in our DFT code, 8 runs (1 to 8 atoms): 4 to 69 s each on 8 vCPUs (AMD EPYC).", "a search for forms and paths with the learned potential PET-OMat-S 1.0, which only proposes structures (95 atoms): 1,129 s on 8 vCPUs (AMD EPYC).", "a stretch of the search for the lowest path, which is many r²SCAN relaxations and elastic bands, in our DFT code (95 atoms): 260 s on one H100.", "a search for single sites' forms with the learned potential PET-OMat-S 1.0, which only proposes structures, 2 runs (95 to 96 atoms): 51 to 259 s each on 4 vCPUs (AMD EPYC, Intel Xeon).", "r²SCAN relaxations of one site, in our DFT code, 2 runs (95 to 96 atoms): 76 to 142 s each on 8 vCPUs (AMD EPYC, AMD EPYC 9755)."]}